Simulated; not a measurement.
{"formula": "Ce3(BO3)2Cl3", "space_group": "P6_3/m", "property": "band gap", "method": {"name": "HSE06, without phonons or spin–orbit coupling", "program": "dft", "known_error": "We have no test on such magnets, and in our tests on 44 magnetic insulators of 3d metals HSE06 missed the measured gap by 0.7 eV on average."}, "notes": ["The remaining notes are on the crystal's structure and ground state.", "r²SCAN+U can choose the wrong magnetic order, or give one to a crystal that really has none."], "caution": "The crystal's structure or ground state is in some doubt; see the notes after the results.", "structure": {"cell": {"a": 9.243, "c": 5.812}, "sites": [["Ce", "6h", 0.0494, 0.3871, 0.25], ["B", "4f", "1/3", "2/3", 0.5142], ["O", "12i", 0.1707, 0.6314, 0.0007], ["Cl", "6h", 0.2411, 0.2045, 0.25]], "relaxed_in": "r²SCAN+U (U = 1 eV on Ce)", "starting_structure": "a measured one from the Crystallography Open Database"}, "values": {"band_gap_eV": 4.54, "gap_type": "direct", "valence_top_at": "K", "conduction_bottom_at": "K", "least_direct_gap_eV": 4.54, "sizes_of_the_largest_moments_within_atomic_spheres_μB": {"Ce": 0.95}}, "ground_state": {"method": "r²SCAN+U", "program": "dft", "energy_above_hull_meV_per_atom": 8, "band_gap_eV": 1.91, "magnetic_order": "ferromagnetic", "kind_of_order_is_decided_in_this_method": false}, "notes_on_the_results": {"notes": ["Both edges belong to the majority spin.", "The remaining notes are on the crystal's structure and ground state.", "The magnetic order is undecided, since the lowest states are too close to rank with confidence."]}, "run_times": {"this_property": ["HSE06 single point with band energies (28 atoms, 36 k-points, bands at 3 k-points, spin-polarised): 57 min on 16 vCPUs (AMD EPYC)."]}}